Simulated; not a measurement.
{"formula": "Ca2MgNi2", "space_group": "Immm", "property": "surface energy and work function", "of": {"face": "(1 0 1)", "termination": "half a plane of Mg, with Ca at 0.76 Å beneath it as cut"}, "method": {"name": "r²SCAN on a slab", "program": "dft"}, "notes": ["The cut leaves half of one plane on each side, and a face that ends in a whole plane can have very different values.", "The cut breaks 14.4 Ca–Mg (3.34 to 3.37 Å), 14.4 Ca–Ni (2.99 Å), 10.8 Ca–Ca (3.58 to 3.61 Å) and 7.2 Mg–Ni (2.66 Å) bonds per nm², for the two new faces together.", "The slab is bare and stoichiometric. A learned potential (PET-OMat) chose its cut and starting positions, from which r²SCAN relaxed it."], "caution": "Some of these results are doubtful; see the notes after them.", "values": {"surface_energy_J_per_m2": null, "work_function_eV": null}, "structure": {"cell": {"a": 4.168, "b": 5.65, "c": 8.873}, "sites": [["Ca", "4i", 0, 0, 0.2982], ["Mg", "2b", 0, 0.5, 0.5], ["Ni", "4g", 0, 0.2927, 0]], "relaxed_in": "r²SCAN", "starting_structure": "a calculated one from the Open Quantum Materials Database", "slab": {"atoms": 40, "thickness_A": 15.1, "surface_cell": {"a": 5.66, "b": 9.79, "gamma": 90.1}}}, "ground_state": {"method": "r²SCAN", "program": "dft", "energy_above_hull_meV_per_atom": 39, "magnetic_order": "none"}, "notes_on_the_results": {"notes": ["More than 3.5 Å below the face, neighbouring atoms move 0.5 Å against each other as the slab relaxes, so it may no longer be a piece of this crystal. So its figures are unreliable, and none is given as a value."], "on_the_method": {"known_error": "None applies, since it gives no value."}}, "run_times": {"this_property": ["The learned potential PET-OMat, first guess at the structure, which DFT may not use (5 atoms): 10 s on 4 vCPUs (AMD EPYC).", "The learned potential PET-OMat, screening and relaxations of candidate slabs, 3 runs (at most 112 atoms): from 55 s (1 face) to 2.9 min (13 faces) on 16 vCPUs (Intel Xeon), summing to 4.9 min.", "r²SCAN relaxation in a fixed cell, 5 runs (cell with vacuum): from 16 s (20 atoms, 63 k-points, 3 steps) to 2.4 min (40 atoms, 28 k-points, 5 steps) on 16 vCPUs, summing to 4.7 min.", "r²SCAN single point, 8 runs: from 26 s (15 atoms, 169 k-points, cell with vacuum) to 1.8 min (40 atoms, 60 k-points, cell with vacuum) on 16 vCPUs, summing to 7.0 min.", "r²SCAN single point, 2 runs (5 atoms): 22 s (1,800 k-points) and 44 s (1,950 k-points) on 4 vCPUs (AMD EPYC).", "Together these used 4.5 vCPU-hours.", "These runs were for 5 cuts of its faces together."]}}